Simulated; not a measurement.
{"formula": "Tc2O7", "space_group": "Pbca", "property": "refractive index and optical absorption", "method": {"name": "r²SCAN+rVV10 by independent particles, moved to HSE06's gap, without excitons, local fields, phonons or spin–orbit coupling", "program": "dft", "known_error": "In our tests on three crystals of molecules or rare-gas atoms the refractive index was 6 to 9% too high, partly because their relaxed cells are denser than the measured ones."}, "notes": ["The onsets rest on HSE06's gap, which is too narrow in such crystals, and leave out excitons, which lower a real edge and so take back much of that error, or reverse it. In our two tests, that gap lay 0.3 and 0.4 eV above the measured edge of absorption.", "The remaining notes are on the crystal's structure and ground state.", "In a crystal of molecules, the gap in r²SCAN+rVV10 was typically 35 to 45% narrower than by G₀W₀ in our tests."], "values": {"refractive_index_at_long_wavelengths": 2.21, "electronic_permittivity": 4.87, "refractive_index_at_589_nm": 2.31, "refractive_index_at_589_nm_by_polarisation": {"along a": 2.28, "along b": 2.26, "along c": 2.38}, "birefringence_at_long_wavelengths": 0.105, "birefringence_at_589_nm": 0.12, "abbe_number": 16, "onset_of_direct_absorption_at_1_per_μm_eV": 4.0, "onset_above_band_gap_eV": 0.01, "onset_of_direct_absorption_at_10_per_μm_eV": 4.25, "direct_absorption_at_589_nm_per_μm": 0, "efficiency_of_an_ideal_solar_cell_0.5_μm_thick_by_direct_absorption_percent": 0.0}, "structure": {"cell": {"a": 5.401, "b": 13.681, "c": 7.081}, "sites": [["Tc", "8c", 0.2028, 0.1083, 0.018], ["O", "4a", 0, 0, 0], ["O", "8c", 0.0644, 0.2112, 0.9452], ["O", "8c", 0.0502, 0.5864, 0.8786], ["O", "8c", 0.1946, 0.6225, 0.2409]], "relaxed_in": "r²SCAN+rVV10", "starting_structure": "a measured one from the Crystallography Open Database"}, "ground_state": {"method": "r²SCAN+rVV10", "program": "dft", "energy_above_hull_meV_per_atom": 0, "magnetic_order": "none"}, "notes_on_the_results": {"notes": ["Every transition is moved up by 1.00 eV, which makes the least direct gap 3.99 eV, as in HSE06. That is also its band gap.", "The transition across r²SCAN+rVV10's least direct gap, at Γ, is weak: its Kane energy 2|p|²/m is 0.77 eV, as a mean over polarisations (0.00 along a, 0.00 along b and 2.3 along c). That is summed over the 2 transitions within about 0.03 eV of the lowest. The first transition at that point whose mean Kane energy is 1 eV or more lies 0.36 eV higher.", "Some polarisation reaches 1 per μm at 3.99 eV, and at 4.20 eV all of them do, a spread of 0.21 eV. By axis, it is first reached at 4.14 eV along a, 4.20 eV along b and 3.99 eV along c.", "Up to 11 eV, the mean ε₂, smoothed by 0.1 eV, has peaks of 9.6 at 5.3 eV and 6.1 at 8.4 eV.", "The remaining notes are on the crystal's structure and ground state.", "Its volume ends 9% smaller than in the measured structure from which it began. The calculation leaves out thermal and zero-point expansion."]}, "run_times": {"this_property": ["HSE06 single point with band energies (36 atoms, 30 k-points, bands at 7 k-points): 90 s on 32 vCPUs (AMD EPYC).", "r²SCAN+rVV10 single point with independent-particle optics (36 atoms, 40 k-points, 295 bands, k·p interpolation between the k-points): 76 s on 16 vCPUs (Intel Xeon).", "r²SCAN+rVV10 single point with independent-particle optics (36 atoms, 40 k-points, 1 k-point for the optics, 97 empty bands): 55 s on 16 vCPUs (Intel Xeon).", "Together these used 83 vCPU-minutes."]}}